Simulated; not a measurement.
{"formula": "Y3CuAu3", "space_group": "Imm2", "property": "relaxed structure and formation energy", "method": {"name": "r²SCAN", "program": "our DFT code", "known_error": "On alloys and other crystals with few anions or none in our tests, it missed measured formation enthalpies by 0.05 eV per atom and volumes by 1.5% on average. Its competing phases and elements may have used any of our builds. Put on one zero, their energies agreed within 0.13 meV per atom in nine of ten, but about one magnetic run in fifty ended in another state."}, "notes": ["A learned potential took the relaxation's first steps, and DFT finished it. No distortion of lower symmetry was looked for, except any that an order of spins or orbitals brings, so the crystal may be unstable against one.", "The values with spin–orbit coupling rest on a further run, with no atom moved. All the others leave it out. In our tests on six compounds, our DFT code and VASP differed by 0.01 eV per atom on average in the coupling's effect on the formation energy.", "The hull is built from a list of measured and predicted phases of these elements, in the same method. Most of those were relaxed by a learned potential and then loosely by DFT, which in a few left the potential's cell as it was.", "In our tests the cohesive energies of 22 transition metals missed by 0.4 eV per atom on average, and a compound carries its elements' errors in proportion.", "The states at the Fermi level are averaged over about 0.1 eV.", "A label such as Y1 counts that element's sites, in the structure's order.", "The formation energy is relative to hcp Y (ferromagnetic in r²SCAN, unlike the real metal; the moments lower that metal by about 40 meV per Y atom), fcc Cu and fcc Au.", "Our list of phases has no other structure of this formula, so none was compared."], "values": {"formation_energy_eV_per_atom": -0.768, "energy_above_hull_meV_per_atom": 58, "cohesive_energy_eV_per_atom": 4.56, "band_gap_eV": 0.0, "states_at_fermi_level_per_eV_per_atom": 0.61, "unenhanced_sommerfeld_coefficient_mJ_per_K2_per_mol_of_atoms": 1.43, "density_g_per_cm3": 9.74, "volume_Å3_per_atom": 22.44, "magnetic_order": "none", "formation_energy_with_spin_orbit_eV_per_atom": -0.802, "band_gap_with_spin_orbit_eV": 0.0, "states_at_fermi_level_with_spin_orbit_per_eV_per_atom": 0.58, "dimensions_of_bonding": 3, "is_polar": true, "nearest_neighbours_Å": {"Cu–Au": 2.47, "Au–Au": 2.84, "Y–Cu": 2.85, "Y–Au": 2.97}, "neighbours": {"Y1": "2 Cu at 2.85 Å, 5 Au (4 at 3.00 and 1 at 3.04 Å) and 6 Y (2 at 3.74 and 4 at 3.81 Å)", "Y2": "7 Au (4 at 2.97, 2 at 3.00 and 1 at 3.19 Å) and 6 Y (2 at 3.74 and 4 at 3.81 Å)", "Y3": "8 Au (4 at 3.14, 2 at 3.28 and 2 at 3.50 Å), 4 Cu at 3.18 Å and 2 Y at 3.74 Å", "Cu": "3 Au (1 at 2.47 and 2 at 2.64 Å) and 6 Y (2 at 2.85 and 4 at 3.18 Å)", "Au1": "2 Cu at 2.64 Å (115° apart) and 7 Y (4 at 3.00, 1 at 3.19 and 2 at 3.28 Å)", "Au2": "2 Au at 2.84 Å and 7 Y (4 at 2.97, 1 at 3.04 and 2 at 3.50 Å)", "Au3": "1 Cu at 2.47 Å, 2 Au at 2.84 Å and 6 Y (2 at 3.00 and 4 at 3.14 Å)"}, "shortest_distances_of_other_pairs_Å": {"Cu–Cu": 3.74}, "lowest_mixture_of_other_formulas": [{"formula": "YAu", "space_group": "Cmcm", "share_of_atoms": 0.786, "formation_energy_eV_per_atom": -0.957, "structure_is_from": "the Materials Project"}, {"formula": "YCu4Au", "space_group": "F-43m", "share_of_atoms": 0.214, "formation_energy_eV_per_atom": -0.343, "structure_is_by_analogy": true}], "energy_above_that_mixture_meV_per_atom": 58}, "structure": {"cell": {"a": 3.738, "b": 4.457, "c": 18.853}, "sites": [["Y", "2a", 0, 0, 0], ["Y", "2a", 0, 0, 0.3696], ["Y", "2b", 0, 0.5, 0.1817], ["Cu", "2b", 0, 0.5, 0.614], ["Au", "2a", 0, 0, 0.5389], ["Au", "2a", 0, 0, 0.8388], ["Au", "2b", 0, 0.5, 0.745]], "relaxed_in": "r²SCAN", "before_relaxation": {"source": "a calculated one from the Alexandria database", "space_group": "Imm2", "cell": {"a": 3.691, "b": 4.55, "c": 19.065}, "sites": [["Y", "2a", 0, 0, 0], ["Y", "2a", 0, 0, 0.3717], ["Y", "2b", 0, 0.5, 0.1825], ["Cu", "2b", 0, 0.5, 0.6148], ["Au", "2a", 0, 0, 0.5402], ["Au", "2a", 0, 0, 0.8393], ["Au", "2b", 0, 0.5, 0.7464]]}}, "notes_on_the_results": {"notes": ["No lower state came from starting with parallel or opposed spins."]}, "run_times": {"relaxation_and_ground_state": ["The learned potential PET-MAD, first guess at the structure, which DFT may not use (7 atoms): 17 s on 4 vCPUs (AMD EPYC).", "Our DFT code, r²SCAN single point, 9 runs (7 atoms): from 15 s (64 k-points, spin-polarised) to 35 s (200 k-points, spin-polarised, light settings) on 4 vCPUs (AMD EPYC), summing to 4.5 min.", "Our DFT code, r²SCAN single point, 2 runs (14 atoms, 100 k-points, spin-polarised, light settings): 19 to 22 s each on 16 vCPUs (AMD EPYC).", "Our DFT code, r²SCAN relaxation (7 atoms, 240 k-points, 5 steps): 10 s on 16 vCPUs (AMD EPYC).", "Our DFT code, r²SCAN single point with band energies (7 atoms, 336 k-points, bands at 294 k-points): 17 s on 16 vCPUs (AMD EPYC).", "Our DFT code, r²SCAN single point with density of states (7 atoms, 144 k-points, 1,152-point k-mesh for the density of states): 38 s on 4 vCPUs (Intel Xeon).", "Our DFT code, r²SCAN+SOC single point with density of states (7 atoms, 144 k-points, 1,152-point k-mesh for the density of states): 33 s on 16 vCPUs (AMD EPYC).", "Together these used 49 vCPU-minutes."]}}